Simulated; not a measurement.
{"formula": "AgInS2", "space_group": "Pna2_1", "property": "point defect", "of": {"defect": "Tb on Ag's site"}, "method": {"name": "HSE06 supercell at one k-point, with the atoms held where r²SCAN left them after a search in PBEsol, and corrected for its size, with the 4f electrons of Tb held in the core, as many as Tb³⁺ has", "program": "VASP 6.6.1, with our DFT code for the band gap and the permittivities, and pydefect 0.10.1 for the correction", "known_error": "This sort of defect wasn't checked systematically, but donors' levels deeper than 0.1 eV were 0.3 eV from measured ones on average, and anion vacancies' 0.5 eV; any level at which the 4f shell of Tb gains or loses an electron is missing, and so is any charge that needs one."}, "notes": ["Charges from +2 to 0 were calculated, in a supercell of 48 atoms whose images lie 9.8 Å apart. There, at one mean-value k-point, away from Γ, VASP relaxed nine defect structures with PBEsol, and then, with r²SCAN, the best at each charge that the defect held. A relaxation stops, often at its first step in the second functional, once it is predicted to gain under 4 meV more in the first or 8 meV in the second, and that gain is counted. One that runs out of steps may have up to 50 meV left. The size correction (after Kumagai and Oba) uses a static permittivity of 9.1 to 9.7 by axis.", "Only the nearest neighbours are listed, so longer bonds may be left out.", "A shallow level's depth isn't the hybrid's own, since the model takes its mass and permittivity from the study in r²SCAN.", "The remaining notes are on the crystal's structure and ground state.", "r²SCAN puts Cu's and Ag's filled d levels too high, so such a compound's gap is typically 0.6 to 1.1 eV too narrow, and can close."], "caution": "Some of these results are doubtful; see the notes after them.", "values": {"host_band_gap_eV": 1.6, "stable_charges": [2, 1, 0], "further_charges_may_be_stable": true, "transition_levels": [{"charges": "+2/+1", "above_valence_band_eV": 1.51, "below_conduction_band_eV": 0.1, "kind": "shallow donor"}, {"charges": "+1/0", "above_valence_band_eV": 1.58, "below_conduction_band_eV": 0.02, "kind": "shallow donor"}]}, "structure": {"cell": {"a": 7.049, "b": 8.297, "c": 6.744}, "sites": [["Ag", "4a", 0.0883, 0.124, 0], ["In", "4a", 0.0771, 0.6258, -0.0046], ["S", "4a", 0.0719, 0.6217, 0.3637], ["S", "4a", 0.0892, 0.1285, 0.3786]], "relaxed_in": "r²SCAN", "starting_structure": "a measured one from the Crystallography Open Database"}, "ground_state": {"method": "r²SCAN", "program": "our DFT code", "energy_above_hull_meV_per_atom": 0, "magnetic_order": "none"}, "notes_on_the_results": {"notes": ["VASP then ran HSE06 on three of the defect's structures and on the perfect cell, with the atoms held. Those are the states that were stable in r²SCAN or might become so, and the hybrid hasn't tested any other charge. The valence-band top is the perfect cell's highest level, moved by r²SCAN's step from its k-point to the true top, and the gap of 1.6 eV is HSE06's by our DFT code.", "As the Fermi level rises through the gap, the defect's charge goes from +2 to +1, then 0. (+2/+1) is shallow: no deeper state of its electron was found, and a hydrogen-like model with a calculated band mass of 0.16 free-electron masses binds it by roughly 0.096 eV. (+1/0) is shallow: no deeper state of its electron was found, and a hydrogen-like model with a calculated band mass of 0.16 free-electron masses binds it by roughly 0.024 eV. No negative state was found to be stable in the gap.", "Counting from the valence-band top, the study from r²SCAN's energies, in the same gap, has (+2/+1) shallow, about 0.096 eV from the conduction-band bottom by a hydrogen-like model; (+1/0) shallow, about 0.024 eV from the conduction-band bottom by a hydrogen-like model.", "At a charge of +2, it has 4 S at 2.61 to 2.63 Å, where Ag had 4 S at 2.56 Å.", "The 4f electrons of Tb are held in the core, so any band edge, level or trapping that they would bring is left out. No run was made at a negative charge, since the search stops where PBEsol shows no level of the defect's own for more electrons, so such a state isn't ruled out.", "Another form of this crystal is 1 meV per atom lower, so this one may be unstable to a distortion that this supercell can't hold."]}, "run_times": {"this_property": ["Our DFT code, r²SCAN single point (16 atoms, 36 k-points): 14 s on 4 vCPUs (AMD EPYC).", "Our DFT code, HSE06 single point (16 atoms, 54 k-points): 3.7 min on 16 vCPUs (AMD EPYC).", "Our DFT code, r²SCAN single point with band energies (16 atoms, 54 k-points, bands at 4 k-points): 22 s on 4 vCPUs (AMD EPYC).", "Our DFT code, r²SCAN DFPT Γ-point phonons, permittivity and Born charges with their ground state (16 atoms, 72 k-points, 294-point k-mesh for the density and further k-points of its own for the field's response): 3.9 min on 16 vCPUs (AMD EPYC).", "pydefect, finite-size charge corrections, 15 runs: 2 to 4 s each on 4 vCPUs, summing to 39 s.", "Its runs, timed or not, include those on the perfect crystal, and the semilocal search for the defect's structures."]}}